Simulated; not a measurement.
{"formula": "ICl", "space_group": "P2_1/c", "property": "relaxed structure and ground state", "method": {"name": "r²SCAN-L", "program": "VASP 6.6.1", "in_general": "The crystal is relaxed with density functional theory in VASP, a plane-wave PAW code, using r²SCAN-L, a meta-GGA functional that takes the density's Laplacian in place of the orbitals' kinetic energy, with spin. DFT starts from a learned potential's guess (PET-MAD or PET-OMat) where that lies near the starting structure, and from the starting structure too where the guess goes far. A few collinear magnetic orders are tried wherever a moment survives, and the relaxation keeps the starting symmetry unless such an order lowers it. All this is at 0 K, for perfectly ordered crystals, without zero-point energy, spin–orbit coupling, a Hubbard U or long-range dispersion forces. VASP gives the energies, forces and stresses, and our own optimiser moves the atoms and the cell, with the stress corrected for the finite cutoff. With moments it converges badly in VASP at these settings. In our tests on 16 small magnets a tenth of its runs failed, and only four crystals had a result after four or more hours on 16 CPUs. Four elements that it doesn't take here converged in it to energies that seem too low by over 0.1 eV per atom, and a compound could do the same.", "caveats": ["In our tests this functional took one or more elements, which it isn't run on, to energies that seem too low by over 0.1 eV per atom. A compound could do the same."]}, "values": {"volume_Å3_per_atom": 36.69, "density_g_per_cm3": 3.67, "formation_energy_eV_per_atom": -0.201, "band_gap_eV": 1.83, "least_direct_gap_eV": 1.92, "magnetic_order": "none"}, "structure": {"cell": {"a": 12.392, "b": 4.419, "c": 11.836, "beta": 115.09}, "sites": [["I", "4e", 0.1831, 0.137, 0.1064], ["I", "4e", 0.2883, 0.5964, 0.8619], ["Cl", "4e", 0.0921, 0.1566, 0.3825], ["Cl", "4e", 0.4571, 0.6884, 0.342]], "relaxed_in": "r²SCAN-L", "starting_structure": "a measured one from the Crystallography Open Database", "before_relaxation": {"space_group": "P2_1/c", "cell": {"a": 12.357, "b": 4.38, "c": 11.9, "beta": 117.45}, "sites": [["I", "4e", 0.179, 0.134, 0.091], ["I", "4e", 0.297, 0.632, 0.861], ["Cl", "4e", 0.084, 0.152, 0.378], ["Cl", "4e", 0.462, 0.642, 0.342]]}}, "measured": ["Measured at an unlisted temperature: a = 12.357 Å, b = 4.380 Å, c = 11.900 Å and β = 117.45° (Wyckoff, Crystal Structures, volume 1, 1963; COD 9008992). The relaxed volume is 2.7% larger. In the measured cell, the relaxed fractional coordinates put every atom within 0.22 Å of its measured place. One I atom's nearest Cl in the measured crystal lies at 2.44 Å, and in the relaxed one those two lie 2.57 Å apart. Either the calculation or the measurement may be at fault, since published coordinates are often much less sure than the cell."], "notes_on_the_results": {"notes": ["Relaxed ICl: space group P2_1/c, 16 atoms in the primitive cell, 36.69 Å³ per atom, 3.67 g/cm³", "Neighbours: I1 has 1 Cl at 2.57 Å and 1 I at 2.93 Å (Cl–I–I 180°). I2 has 2 Cl at 2.40 and 2.78 Å and 1 I at 2.93 Å. Cl1 has 2 I at 2.57 and 2.78 Å (102° apart). Cl2 has 1 I at 2.40 Å.", "The strongest bonds, judged by their lengths, form chains, and the shortest contact between those is Cl–Cl at 3.57 Å.", "DFT ends in this structure both from the starting structure and from a learned potential's guess.", "Formation energy: −0.201 eV per atom, from solid I₂ (space group Cmce) and Cl₂ molecules.", "Magnetism: no moments survive from a start with parallel spins.", "Band gap (r²SCAN-L): 1.83 eV, indirect, from the zone-boundary point k = (0.5, 0, 0) to a point near k = (0.41, 0, −0.54). At their nearest, the two edges' k-points lie 0.25 Å⁻¹ apart. The least direct gap is 1.92 eV, at a point near k = (0.63, 0, −0.35). Here k is in the reciprocal axes of the conventional cell."]}, "run_times": {"this_calculation": ["VASP, r²SCAN-L single point (16 atoms, 12 k-points, spin-polarised, light settings): 11 min on 4 vCPUs (AMD EPYC).", "VASP, r²SCAN-L single point (16 atoms, 15 k-points, spin-polarised, light settings): 2.5 min on 16 vCPUs (AMD EPYC).", "The learned potential PET-OMat, finite-difference Hessian to precondition DFT's relaxation, 3 runs (16 atoms): 11 to 13 s each on 4 vCPUs, summing to 35 s.", "VASP, r²SCAN-L relaxation, 3 runs (16 atoms): from 6.5 min (8 k-points, 5 steps) to 11 min (12 k-points, 5 steps) on 16 vCPUs (AMD EPYC), summing to 25 min.", "VASP, r²SCAN-L single point with band energies (16 atoms, 18 k-points, bands at 110 k-points): 7.2 min on 16 vCPUs (AMD EPYC).", "Together these used 9.9 vCPU-hours."]}}